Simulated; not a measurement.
{"formula": "BiTaO4", "space_group": "Pnna", "property": "a U for most anions' p and metals' d shells, and the gap", "method": {"name": "ACBN0, starting from the crystal as relaxed in r²SCAN", "program": "Octopus 16.4; Quantum ESPRESSO 7.5", "run_in": "PBEsol+U by ACBN0", "as_run": ["Octopus calculated a U, less its J, for each shell below, from its own orbitals and occupations by ACBN0, self-consistently in PBEsol, without spin or spin–orbit coupling and with no atom moved."], "by_quantity": ["band gap: PBEsol with ACBN0's U's"], "in_general": "ACBN0 gives most anions' p shells and most metals' filled or filling d shells a U, from their Hartree–Fock energy, self-consistently in PBEsol without spin–orbit coupling. Its orbitals aren't orthogonalised, which can change gaps by 1 eV. A magnet starts from its ground state's order, and its orbitals' states aren't searched. On 67 crystals, four magnetic, our tests missed measured gaps by 0.5 eV on average, and by up to 2.4. Octopus calculates the U's and the bands, and Quantum ESPRESSO checks the gap with the same U's. Our own scripts read the gaps from them."}, "notes": ["Octopus calculated a U, less its J, for each shell below, from its own orbitals and occupations by ACBN0, self-consistently in PBEsol, without spin or spin–orbit coupling and with no atom moved.", "The band edges were sought on the k-mesh, and at the ground state's own edges and nearest valleys."], "structure": {"cell": {"a": 5.66, "b": 11.8, "c": 4.984}, "sites": [["Bi", "4c", 0.25, 0, 0.2209], ["Ta", "4d", 0.6363, 0.25, 0.25], ["O", "8e", 0.0848, 0.0977, 0.9123], ["O", "8e", 0.1435, 0.6959, 0.0059]], "relaxed_in": "r²SCAN", "starting_structure": "a measured one from the Crystallography Open Database"}, "values": {"band_gap_by_ACBN0_in_eV": 4.53, "mean_U_of_the_most_electronegative_anion's_p_shell_by_ACBN0_in_eV": 7.9}, "notes_on_the_results": {"notes": ["Hubbard U: Bi 5d 15.47, Ta 5d 0.51, O1 2p 7.62 and O2 2p 8.16 eV. No other shell gets one. A state counts towards a U by its share on that shell, so the U is smaller, often by half, where the shell's band mixes with another.", "Band gap: those U's give 4.53 eV (Quantum ESPRESSO, which checks it, gives 4.51 eV). It is indirect, and the least direct one is 4.64 eV. In plain PBEsol, on the same structure, the gap is 3.03 eV."]}, "run_times": {"this_calculation": ["Octopus, PBEsol ACBN0 self-consistent DFT+U ground state with a second run without U (24 atoms, 32 k-points, 30×34×70 real-space grid): 1.9 h on 32 vCPUs (Intel Xeon)."]}}